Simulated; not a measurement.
{"formula": "Sr2Mg2Ag15", "space_group": "R-3m", "property": "plasma frequency and Fermi velocity", "method": {"name": "r²SCAN", "program": "The DFT code and BoltzTraP2 26.3.1", "known_error": "In our tests on 28 metals, its plasma frequencies missed the measured ones by 13% in the median and were mostly too high, most of all in the magnets Fe and FeSn, at 1.7 and 2.6 times the measured."}, "notes": ["BoltzTraP2 interpolated the bands from 9205 irreducible k-points. The sums over the Fermi surface are at 300 K, without spin–orbit coupling. The plasma frequency is Drude's, unscreened. All electrons are taken to have one mean free path λ, which isn't calculated. Correlations that make electrons heavier are left out."], "values": {"plasma_frequency_eV": 5.78, "rms_fermi_velocity_1e5_m_per_s": 8.61, "resistivity_times_mean_free_path_1e-16_ohm_m2": 13.2, "lowest_plasma_frequency_eV": 5.57, "highest_plasma_frequency_eV": 6.18, "resistivity_times_mean_free_path_along_best_axis_1e-16_ohm_m2": 12.1, "resistivity_times_mean_free_path_along_worst_axis_1e-16_ohm_m2": 13.9}, "structure": {"cell": {"a": 9.651, "c": 14.337}, "sites": [["Sr", "6c", 0, 0, 0.3491], ["Mg", "6c", 0, 0, 0.1021], ["Ag", "9d", 0.5, 0, 0.5], ["Ag", "18f", 0.2966, 0, 0], ["Ag", "18h", 0.1663, 0.8337, 0.1808]], "relaxed_in": "r²SCAN", "starting_structure": "a calculated one from the Alexandria database"}, "ground_state": {"method": "r²SCAN", "program": "dft", "energy_above_hull_meV_per_atom": 35, "magnetic_order": "none"}, "notes_on_the_results": {"notes": ["The plasma frequency is 5.57 eV in the ab plane and 6.18 along c, with a root mean square of 5.78. On their own k-mesh, these sums have 0.35 states per eV and atom at the Fermi level.", "The resistivity times λ is 13.9 × 10⁻¹⁶ Ω m² in the ab plane and 12.1 along c, with a harmonic mean of 13.2."]}, "run_times": {"this_property": ["r²SCAN single point with band energies, 33 runs (19 atoms, 112 k-points): from 25 s (bands at 31 k-points) to 4.3 min (bands at 614 k-points) on 16 vCPUs (Intel Xeon), summing to 74 min.", "BoltzTraP2, band interpolation and Boltzmann transport, 5 runs (19 atoms): from 4 s (7 bands, 31 irreducible k-points) to 13 s (8 bands, 1,248 irreducible k-points) on 4 vCPUs (AMD EPYC), summing to 33 s.", "BoltzTraP2, band interpolation and Boltzmann transport, 2 runs (19 atoms, 8 bands): 50 s (3,266 irreducible k-points) and 5.3 min (9,205 irreducible k-points) on 32 vCPUs (AMD EPYC).", "Together these used 23 vCPU-hours."]}}